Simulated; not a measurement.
{"formula": "HoZn", "space_group": "Pm-3m", "property": "orbital make-up of the electronic states", "method": {"name": "r²SCAN, with Löwdin's projections of the states", "program": "our DFT code", "known_error": "In our tests on 61 crystals, our DFT code and VASP agreed within 0.05 eV on a centre and 1 point on a share nine times in ten, but another choice of orbitals often changes a share by 10 to 60% of itself, and typically moves a centre by 0.1 eV, or by 0.3 for an early metal's d and 0.7 for a metal's p."}, "notes": ["Our DFT code projects the states on free atoms' orbitals, made orthogonal by Löwdin's method, and our own script averages over energy, so counts and shares are approximate.", "A shell's centre is the mean energy of the middle 80% of its filled states, over all its element's atoms, and its marks are the means around their 10% and 90% points. Its count includes its share of the bonds, so a formally empty shell has one too.", "In our tests against measurement (in arXiv:1505.05245 and arXiv:2007.11150), r²SCAN put the d states of Zn and Cd 1.6 to 3.2 eV too high.", "Energies are from the Fermi level, and states are counted down to −17 eV. A shell may have gaps between its marks, so its centre is a mean and needn't be a level. Weight in a distant band can pull a mark far out, and the centre too.", "Densities of states are of both spins, and are converged to about 5%, except beside narrow peaks and in dips. Those at the Fermi level are averaged over about 0.1 eV, so beside a steep edge they take in its tail.", "The rest of the states lies in shells that aren't named, such as most elements' outer s, or in no orbital, as between the atoms. Most metals' empty p shells aren't projected on, so their neighbours' counts and shares take in part of that weight.", "The d shell of Ho is wide enough to take in part of the neighbours' states, so its weight in the filled states and at the Fermi level can be too high.", "The remaining notes are on the crystal's structure and ground state.", "Ho is calculated as trivalent, with its 4f electrons held in the core, so their moment and levels are left out. Its PAW file is pslibrary's, regenerated with an added f projector that was set by agreement with VASP."], "structure": {"cell": {"a": 3.526}, "sites": [["Ho", "1a", 0, 0, 0], ["Zn", "1b", 0.5, 0.5, 0.5]], "relaxed_in": "r²SCAN", "starting_structure": "a measured one from the Crystallography Open Database"}, "values": {"filled_shells": {"Ho 5d": {"electrons_per_atom": 2.6, "centre_eV": -1.87, "lower_mark_eV": -4.9, "upper_mark_eV": -0.2}, "Zn 3d": {"electrons_per_atom": 9.9, "centre_eV": -7.25, "lower_mark_eV": -7.4, "upper_mark_eV": -7.1}}, "states_at_the_fermi_level_per_eV_per_atom": 0.99, "mean_states_per_eV_per_atom_in_ranges_from_the_fermi_level": {"−1.5 to 0 eV": 0.62, "−0.3 to 0 eV": 0.8, "0 to 0.3 eV": 0.91, "0 to 1.5 eV": 0.6}, "shares_at_the_fermi_level_percent": {"Ho 5d": 78, "Zn 3d": 1, "the rest": 21}, "states_at_the_fermi_level_per_eV_per_atom_of_its_element": {"Ho 5d": 1.54, "Zn 3d": 0.028}}, "ground_state": {"method": "r²SCAN", "program": "our DFT code", "energy_above_hull_meV_per_atom": 0, "magnetic_order_without_4f_moments": "none"}, "notes_on_the_results": {"notes": ["Within 1.5 eV of the Fermi level the density of states, per eV and atom and averaged over about 0.1 eV, is highest (1.16) at the upper end of that range. Within 1.5 eV of the Fermi level it is lowest (0.14) at +0.90 eV."]}, "run_times": {"this_property": ["Our DFT code, r²SCAN single point with density of states (2 atoms, 10×10×10 k-mesh, 19×19×19 k-mesh for the density of states): 7 s on 4 vCPUs (AMD EPYC)."]}}